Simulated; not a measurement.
{"series": "Ni(EtCp)* (EtCp is ethylcyclopentadienyl, C7H9), on the clean faces of conductors", "what_changes": "the face", "about": "These values are gathered from the members' own records, and the series may have further members that aren't given here. A pair of members is compared in the methods that have both. The methods disagree on it if two put it in opposite orders, each by more than any stated margin, and it's otherwise too close to tell if one is within that margin. Signs are counted likewise. A percentage is null where the mean size is within the margin. Agreement between methods doesn't show that they're right.", "quantities": [{"quantity": "the energy of Ni(solid) + 7 CH4(g) → Ni(EtCp)* + 9.5 H2(g), in eV", "methods_and_checks": ["Plane-wave PAW DFT. rev-vdW-DF2 made the structures and vibrations, from starts that learned potentials proposed, and r²SCAN+rVV10, optB88-vdW and RPBE are single points on those structures. optB88-vdW is close kin to rev-vdW-DF2, so their agreement shows little, and RPBE has no dispersion, so it binds large fragments too weakly. A star marks what is adsorbed. Each fragment is alone in its cell on a clean face, where a film that grows is crowded and rough. Energies are electronic, with no zero-point energy unless they say so. Against 9 binding energies of H, O and small molecules on Ru, Rh and Ir, derived from measurements, the mean absolute error was 0.33 eV (29% of the mean size) in rev-vdW-DF2, 0.49 (43%) in r²SCAN+rVV10, 0.33 (29%) in optB88-vdW and 0.29 (25%) in RPBE. In rev-vdW-DF2, all of them were too strong. RPBE's error is mostly that of NH₃ and two alkanes, which it binds too weakly or not at all. In rev-vdW-DF2, 7 differences between them of over 0.2 eV (0.61 on average) were 25% off, and 100% had the right sign. So rev-vdW-DF2 missed our pass mark (0.2 eV and 25%, with differences under 50% off and 85% right in sign). Trends between faces are barely tested. No measured case had a halogen, a precursor or a large ligand, or was on Mo or a compound. In all 26 whole reactions that were checked against tabulated enthalpies (of metal halides, carbonyls and RuO₄), all four methods put the way from the gaseous precursor to the film too far uphill, by a mean 1.6 to 1.9 eV a molecule (47% to 57% of the mean size). Their spread doesn't show this error, and how it's shared among the steps is unknown."], "members": [{"member": "Ni(111)", "rev-vdW-DF2": 6.12, "r²SCAN+rVV10": 6.93, "optB88-vdW": 6.02, "RPBE": 7.96}, {"member": "NiAl(100)", "rev-vdW-DF2": 4.5, "r²SCAN+rVV10": 5.25, "optB88-vdW": 4.47, "RPBE": 6.27}, {"member": "NiAl(110)", "rev-vdW-DF2": 5.94, "r²SCAN+rVV10": 6.76, "optB88-vdW": 5.87, "RPBE": 7.75}, {"member": "NiSi(010)", "rev-vdW-DF2": 5.01, "r²SCAN+rVV10": 5.62, "optB88-vdW": 5.11, "RPBE": 7.19}, {"member": "NiSi(111)", "rev-vdW-DF2": 4.96, "r²SCAN+rVV10": 5.66, "optB88-vdW": 4.93, "RPBE": 6.93}, {"member": "NiSi₂(111)", "rev-vdW-DF2": 5.55, "r²SCAN+rVV10": 6.34, "optB88-vdW": 5.53, "RPBE": 7.45}, {"member": "Ni₂Al₃(10-11)", "rev-vdW-DF2": 4.51, "r²SCAN+rVV10": 5.25, "optB88-vdW": 4.44, "RPBE": 6.23}, {"member": "δ-Ni₂Si(100)", "rev-vdW-DF2": 5.09, "r²SCAN+rVV10": 5.76, "optB88-vdW": 5.19, "RPBE": 7.31}], "agreement": {"margin": 0.05, "all methods but RPBE": {"on_each_member's_sign": {"agree": 8, "disagree": 0}, "on_each_pair's_order": {"agree": 26, "disagree": 0, "too_close_to_tell": 2}}, "all methods": {"on_each_member's_sign": {"agree": 8, "disagree": 0}, "on_each_pair's_order": {"agree": 26, "disagree": 0, "too_close_to_tell": 2}}, "r²SCAN+rVV10 against rev-vdW-DF2": {"on_each_member's_sign": {"agree": 8, "disagree": 0}, "on_each_pair's_order": {"agree": 26, "disagree": 0, "too_close_to_tell": 2}, "mean_difference": 0.736, "mean_absolute_difference_as_percent_of_the_mean_size": 14.1, "mean_absolute_difference_in_changes_between_members_as_percent_of_their_mean_size": 12.0}, "optB88-vdW against rev-vdW-DF2": {"on_each_member's_sign": {"agree": 8, "disagree": 0}, "on_each_pair's_order": {"agree": 26, "disagree": 0, "too_close_to_tell": 2}, "mean_difference": -0.015, "mean_absolute_difference_as_percent_of_the_mean_size": 1.2, "mean_absolute_difference_in_changes_between_members_as_percent_of_their_mean_size": 11.8}, "RPBE against rev-vdW-DF2": {"on_each_member's_sign": {"agree": 8, "disagree": 0}, "on_each_pair's_order": {"agree": 26, "disagree": 0, "too_close_to_tell": 2}, "mean_difference": 1.93, "mean_absolute_difference_as_percent_of_the_mean_size": 37.0, "mean_absolute_difference_in_changes_between_members_as_percent_of_their_mean_size": 29.9}}}]}